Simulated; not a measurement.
{"formula": "Mg5TeSe4", "space_group": "I-4m2", "property": "Bader charges", "method": {"name": "r²SCAN+rVV10, with Bader's analysis of the density", "program": "our DFT code", "known_error": "In our tests on over 100 crystals, our DFT code's and VASP's mean charges of an element differed by 0.01 e in the median, and by about 0.3 e at most, in perchlorates, where our DFT code's match a calculation with all the electrons."}, "notes": ["A Bader charge is not an oxidation state: in a salt it's usually smaller, and in an alloy it also counts how the atoms share the space.", "Our own script averages the atoms' charges, and gives any maximum of the density on a bond between two like atoms of a non-metal or metalloid to those atoms.", "The values leave out spin–orbit coupling.", "The remaining notes are on the crystal's structure and ground state.", "The gap in r²SCAN+rVV10 is typically 20 to 30% too narrow, by our tests."], "structure": {"cell": {"a": 4.274, "c": 29.983}, "sites": [["Mg", "2a", 0, 0, 0], ["Mg", "4e", 0, 0, 0.1925], ["Mg", "4e", 0, 0, 0.404], ["Te", "2c", 0, 0.5, 0.25], ["Se", "4f", 0, 0.5, 0.048], ["Se", "4f", 0, 0.5, 0.6441]], "relaxed_in": "r²SCAN+rVV10", "starting_structure": "a calculated one, made by putting other elements into a structure from the Materials Project or the Crystallography Open Database and relaxing it with the learned potential PET-OMat"}, "values": {"mean_charges_e": {"Mg": 1.64, "Te": -1.6, "Se": -1.65}, "mean_basin_volumes_Å3": {"Mg": 7.0, "Te": 55.2, "Se": 46.0}}, "ground_state": {"method": "r²SCAN+rVV10", "program": "our DFT code", "energy_above_hull_meV_per_atom": 31, "magnetic_order": "none"}, "run_times": {"this_property": ["Our DFT code, r²SCAN+rVV10 single point with Bader charges (10 atoms, 144 k-points): 28 s on 4 vCPUs (AMD EPYC)."]}}